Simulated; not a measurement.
{"formula": "ScCo2Ge2", "space_group": "I4/mmm", "property": "plasma frequency and Fermi velocity", "method": {"name": "r²SCAN", "program": "The DFT code and BoltzTraP2 26.3.1", "known_error": "In our tests on 28 metals, its plasma frequencies missed the measured ones by 13% in the median and were mostly too high, most of all in the magnets Fe and FeSn, at 1.7 and 2.6 times the measured."}, "notes": ["BoltzTraP2 interpolated the bands from 845 irreducible k-points. The sums over the Fermi surface are at 300 K, without spin–orbit coupling. The plasma frequency is Drude's, unscreened. All electrons are taken to have one mean free path λ, which isn't calculated. Correlations that make electrons heavier are left out.", "These are the figures of the magnetic order that is given, and can change much with that order.", "The remaining notes are on the crystal's structure and ground state.", "r²SCAN puts the magnetic metals Cr, Fe and Co too low in energy beside many of their compounds, so one that has been made can seem unstable, most of all where that element is among its competing phases."], "caution": "The crystal's structure or ground state is in some doubt; see the notes after the results.", "structure": {"cell": {"a": 3.824, "c": 9.966}, "sites": [["Sc", "2a", 0, 0, 0], ["Co", "4d", 0, 0.5, 0.25], ["Ge", "4e", 0, 0, 0.3766]], "relaxed_in": "r²SCAN", "starting_structure": "a calculated one from the Open Quantum Materials Database"}, "values": {"plasma_frequency_eV": 3.17, "rms_fermi_velocity_1e5_m_per_s": 3.69, "resistivity_times_mean_free_path_1e-16_ohm_m2": 19.5, "lowest_plasma_frequency_eV": 3.14, "highest_plasma_frequency_eV": 3.22, "resistivity_times_mean_free_path_along_best_axis_1e-16_ohm_m2": 19.0, "resistivity_times_mean_free_path_along_worst_axis_1e-16_ohm_m2": 20.6}, "ground_state": {"method": "r²SCAN", "program": "dft", "energy_above_hull_meV_per_atom": 16, "magnetic_order": "antiferromagnetic", "kind_of_order_is_decided_in_this_method": false}, "notes_on_the_results": {"notes": ["The plasma frequency is 3.14 eV in the ab plane and 3.22 along c, with a root mean square of 3.17. On their own k-mesh, these sums have 0.41 states per eV and atom at the Fermi level.", "The resistivity times λ is 19.0 × 10⁻¹⁶ Ω m² in the ab plane and 20.6 along c, with a harmonic mean of 19.5.", "The remaining notes are on the crystal's structure and ground state.", "The magnetic order is undecided, since the lowest states are too close to rank with confidence. DFT often gives a metal weak moments that the real one lacks, so this one's may not be real."]}, "run_times": {"this_property": ["r²SCAN single point with band energies, 8 runs (10 atoms, 600 k-points, spin-polarised): from 14 s (bands at 60 k-points) to 37 s (bands at 320 k-points) on 16 vCPUs (AMD EPYC), summing to 3.5 min.", "BoltzTraP2, band interpolation and Boltzmann transport, 4 runs (10 atoms, 14 bands): from 4 s (147 irreducible k-points) to 12 s (845 irreducible k-points) on 4 vCPUs, summing to 30 s.", "Together these used 59 vCPU-minutes."]}}